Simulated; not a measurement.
{"formula": "PbB4O7", "space_group": "Pmn2_1", "property": "spontaneous polarisation and its reversal", "method": {"name": "r²SCAN, by the Berry phase along a path from a relaxed non-polar structure, at 0 K", "program": "The DFT code, with our own scripts for that structure, the path, the branch and the barrier", "known_error": "No measurement tests this route's polarisation, but those of 22 ferroelectric phases were typically 28% from the measured ones in our tests."}, "notes": ["The polarisation by this route is the change from the reference, a non-polar structure halfway to the reversed crystal, on the one branch that the Berry phase follows over 11 points of a path from there to the crystal, which are interpolated and not relaxed. It is the charge that this route carries, and one that moves other atoms, or turns whole molecules, can give another size or the opposite sign.", "The reference was relaxed with its symmetry held, and is given with its own axes, origin and order of sites.", "The shifts of the crystal's sites run from the reference to the crystal, and are measured from the mean of the O atoms.", "The ideal field comes from the path's steepest slope of the energy against the polarisation, with the whole crystal turning over at once. Real crystals switch at far lower fields, by moving the walls between domains, if they don't break down first.", "Of four far references that were found, DFT was given only the nearest two.", "References were sought only in the crystal's primitive cell. An antipolar order that needs a larger cell wasn't tried, and could lie far lower, even below the crystal.", "Where a cation has a lone pair, as Pb, Bi and Sn can, r²SCAN can greatly overstate the polar distortion, as it did in PbTiO₃ and Sn₂P₂S₆.", "The values leave out spin–orbit coupling.", "The remaining notes are on the crystal's structure and ground state.", "The gap in r²SCAN is typically 20 to 30% too narrow, by our tests.", "With spin–orbit coupling a gap in r²SCAN is usually too narrow, so it needn't be nearer the real one than the gap without."], "caution": "Some of these results are doubtful; see the notes after them.", "values": {"spontaneous_polarisation_μC_per_cm2": null, "switching_barrier_upper_bound_meV_per_atom": 198, "polar_well_depth_upper_bound_meV_per_atom": 94.7, "ideal_switching_field_upper_bound_MV_per_cm": 84.5, "polarisation_by_this_route_μC_per_cm2": 121, "its_components_along_the_axes_μC_per_cm2": {"c": 121}, "quanta_between_branches_μC_per_cm2": {"c": 33.1}, "shifts_along_the_polarisation_Å": {"Pb": 0.6, "B1": 0.57, "B2": 0.45, "O1": 0.11, "O2": -0.15, "O3": 0.26, "O4": -0.17}, "reference_band_gap_eV": 3.88, "reference_energy_above_the_crystal_meV_per_atom": 94.7, "reference_structure": {"space_group": "Pmmn", "origin_choice": 2, "cell": {"a": 5.518, "b": 10.574, "c": 4.352}, "sites": [["Pb", "2a", 0.25, 0.25, 0.1466], ["B", "4e", 0.25, 0.5058, 0.8158], ["B", "4e", 0.25, 0.6298, 0.3243], ["O", "2b", 0.25, 0.75, 0.1993], ["O", "4e", 0.25, 0.1131, 0.7202], ["O", "4e", 0.25, 0.5268, 0.1352], ["O", "4e", 0.25, 0.615, 0.6365]]}}, "structure": {"cell": {"a": 10.858, "b": 4.46, "c": 4.249}, "sites": [["Pb", "2a", 0, 0.1962, 0], ["B", "4b", 0.1221, 0.6741, 0.4926], ["B", "4b", 0.2485, 0.8233, 0.9653], ["O", "2a", 0, 0.7641, 0.3852], ["O", "4b", 0.1367, 0.7304, 0.8245], ["O", "4b", 0.1446, 0.3609, 0.419], ["O", "4b", 0.2194, 0.872, 0.3197]], "relaxed_in": "r²SCAN", "starting_structure": "a measured one from the Crystallography Open Database"}, "ground_state": {"method": "r²SCAN", "program": "dft", "energy_above_hull_meV_per_atom": 0, "magnetic_order": "none"}, "notes_on_the_results": {"notes": ["Those differ slightly, which adds to the error of any difference between the runs, and can by itself fail a check.", "The polarisation is given as this route's and not as the crystal's, since the route breaks covalent bonds of B and O, and so doesn't show that a field could reverse the crystal.", "The path has a hump, 43% of the way from the crystal to the reference. It may be far smaller or absent on a better path, and another route could be easier. Without the hump, the barrier would be the reference's own height.", "The path has a gap at every point that was calculated.", "Another reference, in space group Pmmm, lies 447 meV per atom above the crystal. Its unrelaxed path's barrier is 447 meV per atom. It gives the same polarisation.", "Another reference, in space group I4/mmm, lies 598 meV per atom above the crystal. Its unrelaxed path's barrier is 598 meV per atom. It gives the same polarisation.", "The search went on to far references, which take a large shear, or a shift of over 1.2 Å for some atom or 0.56 Å as a root mean square. Their paths' values are printed only for comparison, since a real crystal may well not switch by so long a route.", "A far one, in space group P-1, lies 475 meV per atom above the crystal. It gives no firm polarisation, since it has no gap, or one under 0.15 eV, in r²SCAN (whose gaps are usually too narrow). Followed across the little gap that is left, its path gives a polarisation of 28.0 μC/cm² along −c and a barrier of at most 933 meV per atom, which are too unsure to be given as values."]}, "run_times": {"this_property": ["r²SCAN relaxation, 23 runs (24 atoms): from 4 s (30 k-points, 2 steps) to 45 s (48 k-points, 25 steps) on 16 vCPUs, summing to 5.5 min.", "r²SCAN single point (24 atoms, 140 k-points): 11 s on 16 vCPUs (Intel Xeon).", "r²SCAN single point (12 atoms, 245 k-points): 9 s on 4 vCPUs (Intel Xeon).", "r²SCAN single point with band energies, 7 runs (24 atoms): from 5 s (48 k-points, bands at 20 k-points) to 22 s (100 k-points, bands at 265 k-points) on 16 vCPUs, summing to 84 s.", "r²SCAN single point with band energies, 4 runs: from 9 s (12 atoms, 75 k-points, bands at 45 k-points) to 17 s (24 atoms, 40 k-points, bands at 29 k-points) on 4 vCPUs, summing to 52 s.", "r²SCAN single point with Berry-phase polarisation, 26 runs (24 atoms, 108 k-points): 19 to 39 s each on 4 vCPUs, summing to 11 min.", "r²SCAN single point with Berry-phase polarisation, 23 runs (24 atoms, 256 k-points): 11 to 42 s each on 16 vCPUs, summing to 9.9 min.", "r²SCAN single point with Berry-phase polarisation (24 atoms, 108 k-points): 67 s on 4 vCPUs (Intel Xeon).", "r²SCAN single point with Berry-phase polarisation (24 atoms, 256 k-points): 76 s on 16 vCPUs (Intel Xeon).", "The learned potential PET-OMat, screening of polarisation-switching paths (24 atoms, 4 paths): 41 s on 4 vCPUs (AMD EPYC).", "Together these used 5.8 vCPU-hours."]}}